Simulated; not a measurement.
{"formula": "C16H12CoN6S2", "space_group": "C2/c", "property": "effective masses", "method": {"name": "r²SCAN+rVV10 without spin–orbit coupling or phonons, as the bare bands' conductivity masses, averaged over each edge's carriers at 300 K", "program": "The DFT code and BoltzTraP2 26.3.1"}, "notes": ["A carrier's mass is the harmonic mean over directions.", "The distance to the next band is the least at one k-point, among the states within 0.1 eV of the edge.", "A density-of-states mass is that of one band with both spins which would hold as many carriers.", "The moments are held in their order, which a real crystal may have lost at 300 K. Another order, even of nearly the same energy, can halve or double a heavy mass.", "Values are capped at 50 mₑ. A heavier mass is only rough, and the interpolation's noise can make it far too light.", "Coordinates of k are in the reciprocal axes of the conventional cell.", "The remaining notes are on the crystal's structure and ground state.", "Without a U, the gap in r²SCAN+rVV10 of a compound with moments on an open d shell can be several times too narrow.", "r²SCAN+rVV10 can choose the wrong magnetic order, or give one to a crystal that really has none."], "caution": "Some of these results are doubtful; see the notes after them.", "structure": {"cell": {"a": 21.742, "b": 7.47, "c": 11.004, "beta": 113.24}, "sites": [["Co", "4a", 0, 0, 0], ["C", "8f", 0.0662, 0.2974, 0.2216], ["C", "8f", 0.106, 0.0903, 0.8684], ["C", "8f", 0.1379, 0.1765, 0.6864], ["C", "8f", 0.1558, 0.1179, 0.8178], ["C", "8f", 0.188, 0.1931, 0.6387], ["C", "8f", 0.2232, 0.0871, 0.8998], ["C", "8f", 0.2276, 0.3877, 0.1484], ["C", "8f", 0.2456, 0.3368, 0.2795], ["N", "8f", 0.0468, 0.1869, 0.1391], ["N", "8f", 0.0656, 0.064, 0.9101], ["N", "8f", 0.071, 0.2163, 0.605], ["H", "8f", 0.0482, 0.2867, 0.655], ["H", "8f", 0.0684, 0.2902, 0.5249], ["H", "8f", 0.1743, 0.2381, 0.5376], ["H", "8f", 0.1755, 0.4086, 0.0849], ["H", "8f", 0.207, 0.319, 0.3176], ["H", "8f", 0.2359, 0.0459, 1.0012], ["S", "8f", 0.0934, 0.4491, 0.3362]], "relaxed_in": "r²SCAN+rVV10", "starting_structure": "a measured one from the Crystallography Open Database"}, "values": {"electron_mass_mₑ": 36, "electron_masses_by_direction_mₑ": {"along c": 13, "along b": "over 50", "normal to the bc plane": "over 50"}, "electron_density_of_states_mass_mₑ": 9.1, "effective_density_of_conduction_states_at_300_K_per_cm3": 6.9e+20, "conduction_bottom_at": "Γ", "distance_to_the_next_conduction_band_of_its_spin_eV": 0.0, "distance_to_the_conduction_bottom_of_the_other_spin_eV": 1.14, "hole_mass_mₑ": 34, "hole_masses_by_direction_mₑ": {"at 2° from a": 18, "along b": 49, "at 2° from the normal to the ab plane": "over 50"}, "hole_density_of_states_mass_mₑ": 7.7, "effective_density_of_valence_states_at_300_K_per_cm3": 5.4e+20, "valence_top_at": "zone-boundary point k = (1, 0, 0)", "distance_to_the_next_valence_band_of_its_spin_eV": 0.0, "distance_to_the_valence_top_of_the_other_spin_eV": 0.33}, "ground_state": {"method": "r²SCAN+rVV10", "program": "dft", "energy_above_hull_meV_per_atom": 237, "magnetic_order": "ferromagnetic", "kind_of_order_is_decided_in_this_method": false}, "notes_on_the_results": {"notes": ["The conduction band comes within 0.02 eV of its bottom at the zone-boundary point k = (1, 0, 0) too.", "Electrons, whose edge lies at Γ: 13.0 mₑ along c, 180 along b and 720 normal to the bc plane, with a harmonic mean of 35.8. Their band comes within 0.02 eV of that edge at the zone-boundary point k = (1, 0, 0), where the gap counts as direct. Their density-of-states mass, that of one band with both spins which would hold as many carriers as all their valleys do, is 9.14 mₑ. At the edge's own wavevector, the next band of its spin lies 0.07 eV higher. Among the states within 0.1 eV of the edge, that vertical distance falls to zero. The other spin's edge lies about 1.14 eV higher.", "Holes, whose edge lies at the zone-boundary point k = (1, 0, 0): 18.5 mₑ at 2° from a, 49.1 along b and 79 at 2° from the normal to the ab plane, with a harmonic mean of 34.4. Their density-of-states mass, that of one band with both spins which would hold as many carriers as all their valleys do, is 7.70 mₑ. At the edge's own wavevector, the next band of its spin lies 0.05 eV lower. Among the states within 0.1 eV of the edge, that vertical distance falls to zero. The other spin's edge lies about 0.33 eV lower.", "The gap of these bands, 1.23 eV, is well under HSE06's, 3.33, but HSE06 can overstate the gaps of such compounds, so either may be the nearer.", "The remaining notes are on the crystal's structure and ground state.", "The magnetic order is undecided, since the lowest states are too close to rank with confidence."], "on_the_method": {"known_error": "We have no test on magnets or on bands as narrow as its electrons' and holes', whose masses depend strongly on the functional, and whose real carriers often hop as small polarons."}}, "run_times": {"this_property": ["r²SCAN+rVV10 single point with band energies, 4 runs (74 atoms, 64 k-points, spin-polarised): from 74 s (bands at 23 k-points) to 6.1 min (bands at 320 k-points) on 16 vCPUs (AMD EPYC), summing to 15 min.", "BoltzTraP2, band interpolation and Boltzmann transport (74 atoms, 8 bands, 87 irreducible k-points): 4 s on 4 vCPUs (AMD EPYC).", "Together these used 3.9 vCPU-hours."]}}